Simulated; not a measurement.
{"formula": "Cs3KRe2O8", "space_group": "C2/m", "property": "effective masses", "method": {"name": "r²SCAN without spin–orbit coupling or phonons, as the bare bands' conductivity masses, averaged over each edge's carriers at 300 K", "program": "The DFT code and BoltzTraP2 26.3.1"}, "notes": ["A carrier's mass is the harmonic mean over directions.", "The distance to the next band is the least at one k-point, among the states within 0.1 eV of the edge.", "Spin–orbit coupling on its heavy atoms can change the masses markedly.", "The moments are held in their order, which a real crystal may have lost at 300 K. Another order, even of nearly the same energy, can halve or double a heavy mass.", "Values are capped at 50 mₑ. A heavier mass is only rough, and the interpolation's noise can make it far too light.", "Coordinates of k are in the reciprocal axes of the conventional cell.", "The remaining notes are on the crystal's structure and ground state.", "r²SCAN can choose the wrong magnetic order, or give one to a crystal that really has none."], "caution": "Some of these results are doubtful; see the notes after them.", "structure": {"cell": {"a": 11.196, "b": 6.492, "c": 8.422, "beta": 92.39}, "sites": [["Cs", "2a", 0, 0, 0], ["Cs", "4i", 0.336, 0, 0.6666], ["K", "2c", 0, 0, 0.5], ["Re", "4i", 0.3322, 0, 0.2171], ["O", "4i", 0.191, 0, 0.3098], ["O", "4i", 0.3489, 0, 0.01], ["O", "8j", 0.1046, 0.2617, 0.715]], "relaxed_in": "r²SCAN", "starting_structure": "a calculated one from the Alexandria database"}, "values": {"electron_mass_mₑ": 11, "electron_masses_by_direction_mₑ": {"along b": 6.9, "at 2° from c": 8.9, "at 2° from the normal to the bc plane": 41}, "electron_density_of_states_mass_mₑ": 11, "effective_density_of_conduction_states_at_300_K_per_cm3": 9.5e+20, "conduction_bottom_at": "zone-boundary point k = (0.5, 0.5, 0)", "distance_to_the_next_conduction_band_of_its_spin_eV": 0.11, "hole_mass_mₑ": 16, "hole_masses_by_direction_mₑ": {"along b": 5.6, "at 5° from a": "over 50", "at 5° from the normal to the ab plane": "over 50"}, "hole_density_of_states_mass_mₑ": 16, "effective_density_of_valence_states_at_300_K_per_cm3": 1.7e+21, "valence_top_at": "near k = (0.04, 0.54, 0.5)", "distance_to_the_next_valence_band_of_its_spin_eV": "over 3"}, "ground_state": {"method": "r²SCAN", "program": "dft", "energy_above_hull_meV_per_atom": 27, "magnetic_order": "antiferromagnetic"}, "notes_on_the_results": {"notes": ["Holes, whose edge lies at a point near k = (0.04, 0.54, 0.5): 5.60 mₑ along b, 150 at 5° from a and 250 at 5° from the normal to the ab plane, with a harmonic mean of 15.8. Their density-of-states mass, with all bands and valleys, is 16.4 mₑ. At the edge's own wavevector, the next band of its spin lies 3.71 eV lower. Among the states within 0.1 eV of the edge, that vertical distance falls to about 3.55 eV.", "The gap of these bands, 1.07 eV, is well under HSE06's, 2.24, so their edges may be other states than the real ones, or have other shapes.", "The remaining notes are on the crystal's structure and ground state.", "The crystal's relaxation began in space group P-3m1 with 14 atoms in the primitive cell, and didn't keep that symmetry.", "Where a spin is spread over several atoms, as here, the gap in r²SCAN was typically about half of HSE06's in our tests."], "on_the_method": {"known_error": "We have no test on magnets or on bands as narrow as its electrons' and holes', whose masses depend strongly on the functional, and whose real carriers often hop as small polarons."}}, "run_times": {"this_property": ["r²SCAN single point with band energies, 5 runs (14 atoms, 144 k-points, spin-polarised): from 19 s (bands at 1 k-point) to 2.1 min (bands at 320 k-points) on 16 vCPUs (Intel Xeon), summing to 5.1 min.", "BoltzTraP2, band interpolation and Boltzmann transport (14 atoms, 8 bands, 302 irreducible k-points): 3 s on 4 vCPUs (AMD EPYC).", "Together these used 82 vCPU-minutes."]}}